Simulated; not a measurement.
{"formula": "Cu8SiSe6", "space_group": "Pmn2_1", "property": "point defect", "of": {"defect": "Cu vacancy", "site": ["Cu", "2a", 0, 0.0866, 0]}, "method": {"name": "r²SCAN supercell at one k-point, searched from several starting structures in PBEsol, corrected for its size, and set against HSE06's band edges", "program": "VASP 6.6.1, with our DFT code for the band edges and the permittivity, and pydefect 0.10.1 for the correction"}, "notes": ["The remaining notes are on the crystal's structure and ground state.", "r²SCAN puts Cu's and Ag's filled d levels too high, so such a compound's gap is typically 0.6 to 1.1 eV too narrow, and can close."], "caution": "Some of these results are doubtful; see the notes after them.", "structure": {"cell": {"a": 7.23, "b": 7.201, "c": 10.213}, "sites": [["Cu", "2a", 0, 0.0866, 0], ["Cu", "2a", 0, 0.2516, 0.442], ["Cu", "4b", 0.2176, 0.601, 0.8134], ["Cu", "4b", 0.1886, 0.6492, 0.1274], ["Cu", "4b", 0.1868, 0.0032, 0.2069], ["Si", "2a", 0, 0.7547, 0.4762], ["Se", "2a", 0, 0.2838, 0.207], ["Se", "2a", 0, 0.5035, 0.6096], ["Se", "2a", 0, 0.7589, 0.9555], ["Se", "2a", 0, 1.0077, 0.6029], ["Se", "4b", 0.2396, 0.2519, 0.8557]], "relaxed_in": "r²SCAN", "starting_structure": "a measured one from the Crystallography Open Database"}, "values": {"host_band_gap_eV": 1.29, "stable_charges": [0, -1], "transition_levels": [{"charges": "0/-1", "above_valence_band_eV": 0.03, "below_conduction_band_eV": 1.26, "kind": "shallow acceptor"}], "formation_energy_with_fermi_level_at_valence_band_top_eV": {"0": 0.48, "-1": 0.51}, "formation_energy_with_fermi_level_in_mid_gap_eV": -0.13, "growth_for_these_energies": {"favours_the_defect": "most", "chemical_potentials_from_elements_at_0_K_eV": {"Cu": 0.0}, "in_equilibrium_with": ["the phases into which the crystal would decompose, in its place", "elemental Cu"]}}, "ground_state": {"method": "r²SCAN", "program": "our DFT code", "energy_above_hull_meV_per_atom": 74, "magnetic_order": "none"}, "notes_on_the_results": {"notes": ["By its imaginary polar vibration the perfect crystal would distort at 0 K, and these numbers are for the undistorted form.", "Charges from +1 to −1 were calculated, in a supercell of 60 atoms whose images lie 10.2 Å apart. There, at one mean-value k-point, away from Γ, VASP relaxed twelve defect structures with PBEsol, and then, with r²SCAN, the best at each charge that the defect held. A relaxation stops, often at its first step in the second functional, once it is predicted to gain under 4 meV more in the first or 8 meV in the second, and that gain is counted. One that runs out of steps may have up to 50 meV left. The size correction (after Kumagai and Oba) uses a static permittivity taken as 16.4 to 18.5 by axis. In our DFT code's perturbation theory with r²SCAN a polar vibration is imaginary, at 25i cm⁻¹, so the crystal has no static permittivity of its own, and that vibration is taken as real and very soft. Of two sites it is on the one that is lowest at a charge of −1, by 0.08 eV in PBEsol. Its other charges were started only there, and on another site its levels may differ. Of the five sites that Cu has, only three were calculated.", "Aligned by the mean electrostatic potential, HSE06's valence-band top lies 0.61 eV below r²SCAN's, and its conduction-band bottom 0.09 eV above r²SCAN's, whose gap is 0.59 eV with the supercell's settings. Unless it is said below, a deep level stays put while those edges move, so its depth changes by that edge's shift.", "The level (0/−1) is shallow: no deeper state of its hole was found by a search that began in PBEsol, and a hydrogen-like model with a calculated band mass of 0.77 free-electron masses binds it by roughly 0.034 eV.", "At a charge of −1, its 4 nearest Se (at first 2.40 to 2.57 Å away) move by up to 0.3 Å inwards, and its 2 nearest Cu (at first 2.58 Å away) move about 0.05 Å inwards.", "These energies put the crystal 74 meV per atom above its competing phases of other formulas, so it is taken as level with them, which narrows the chemical potentials' range or fixes them.", "With the Fermi level less than 0.78 eV below the conduction-band bottom its energy is below zero, so it would form until it had pushed the Fermi level back. No growth is in equilibrium with so unstable a crystal. Its own atoms' chemical potentials are on average 0.07 eV higher than those that are used, and one element's may be many times that, which would shift the formation energies, but not the levels."], "on_the_method": {"known_error": "This sort of defect wasn't checked systematically, but donors' levels deeper than 0.1 eV were 0.4 eV from measured ones on average, and anion vacancies' 0.6 eV; formation energies were 0.5 eV off for Schottky and Frenkel pairs, nearly all in halides, and a like calculation of neutral oxygen vacancies was 0.8 eV off."}}, "run_times": {"this_property": ["Our DFT code, r²SCAN single point (30 atoms, 24 k-points): 47 s on 4 vCPUs (AMD EPYC).", "Our DFT code, HSE06 single point with band energies (30 atoms, 36 k-points, bands at 2 k-points): 11 min on 32 vCPUs (AMD EPYC).", "Our DFT code, r²SCAN single point with band energies (30 atoms, 32 k-points, bands at 4 k-points): 61 s on 4 vCPUs (AMD EPYC).", "Our DFT code, r²SCAN DFPT Γ-point phonons, permittivity and Born charges with their ground state (30 atoms, 72 k-points, further k-points of its own for the field's response): 12 min on 16 vCPUs (AMD EPYC).", "Our DFT code, r²SCAN DFPT Γ-point phonons with their ground state (30 atoms, 280 k-points): 26 min on 16 vCPUs (AMD EPYC).", "pydefect, finite-size charge corrections, 11 runs: 2 to 3 s each on 4 vCPUs (Intel Xeon), summing to 24 s.", "Its runs, timed or not, include those on the perfect crystal, and any on an element, but not those behind its hull of competing phases."]}}